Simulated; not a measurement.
{"film": "amorphous InGaZnO₄", "defect": "one added Cl", "series": "Added Cl atoms in amorphous InGaZnO₄, from site to site", "method": "Plane-wave PAW DFT in our DFT code, at the one k-point (¼, ¼, ¼) and at the film's own fixed lattice. r²SCAN found the structures, with the middle of a smooth cutoff at 330 eV in the searches and then at 540 eV. HSE06, DD-PBE0 and HISS are single points at those structures, at 510 eV. DD-PBE0 has 1/ε∞ = 0.276 of exact exchange, by the film's calculated ε∞, and HISS is a double range-separated hybrid. An even number of electrons was relaxed without spin, and then tested for a lower magnetic state in r²SCAN, but not in the hybrids. \"HSE06, relaxed\" is no single point, but has each structure converged again in HSE06. At each charge DFT relaxed starting structures about the site. Where a first round of those gave a form of the wanted sort, with an even number of electrons, a learned potential proposed more. The lowest form of that sort was taken, which needn't be the lowest in the cell. Where hops were searched, it then settled, step by step, into any lower minimum that it reaches with its charge kept, either over less than 0.2 eV or, if that minimum is no hop away, by a way no higher than its lowest hop. The film wasn't annealed about it. Only the ion Cl⁻ was searched, between the film's atoms or in the place of an O that it pushes out. The first starts lay within about 3.5 Å of the chosen O, and were followed wherever they relaxed to. A formation energy has the Fermi level at the same method's conduction edge, counts Cl from ½Cl₂ at rest, and has Kumagai and Oba's correction for a charge's images. The edges are from a 2×2×2 mesh through Γ. Electrons that spread over more than a quarter of the atoms are the band's, and give no value. Atoms' charges and spins, lengths and harmonic wavenumbers are r²SCAN's, the last with all but the defect's own atoms held. A free energy adds the ideal gases, those atoms' modes and an O₂'s spin states, less the chosen O's three modes for each O of the film that those atoms include or replace, and no other change in the film's vibrations or edges. To see whether the glass itself had relaxed, each of r²SCAN's forms was undone and relaxed, which can miss a gain. A form one hop away wasn't, and may include one. It's the end of a hop that was recorded, and others may end lower. In, Ga and Zn count as bonded to O, F or N within 2.65, 2.35 and 2.5 Å, and to Cl within 0.35 more. Two anions are bonded within 2.1 Å, or 2.3 with Cl. A metal's count of O leaves out an added O₂. Its bond to O is broken or made if it passes that length by 0.15 Å on both sides. Coordinates are in Å from the middle of the defect's anions, or from the O that has most of a lone hole, as are a form's distances to the chosen site and to other forms. The film's change leaves out any atom that is added or taken out, with its bonds.", "film's_making": "The film is modelled by 8 cubic, periodic and stoichiometric cells of 168 atoms, with no surface and no hydrogen of their own. A learned potential cooled each from a melt, at 10 K/ps from 1,900 to 700 K, at no pressure. r²SCAN relaxed the cells to zero pressure, though a cube keeps a shear stress of about 1 GPa, and aged them: it put a vacancy (neutral, and +2) or a proton at each O, or a hydride beside each metal atom, relaxed, undid that and relaxed again, and kept any form that was over 0.04 eV lower with no O–O or metal–metal bond. A wider search can still find lower ones. A sputtered or ALD film isn't made so, and its structure may differ.", "known_errors": "At 30 sites of ten such defects in three compositions, r²SCAN's search was repeated with up to twice the starts and other random shakes. Of their 55 forms, 51 kept their energy within 0.05 eV. The other four differed by 0.3 to 0.5 eV (20 to 35% of r²SCAN's mean gap), two each way, so a search can miss a lower form. In cells four times as large, relaxed again in r²SCAN at the lower cutoff and with no new search, 55 formation energies moved by 0.13 eV, and 39 levels by 0.12 (root mean squares; both about 9% of that gap). Those of charged added O, of two holes and of two trapped electrons moved by up to 0.5. At the same structures, 16 r²SCAN levels differed in VASP by 0.04 eV, and 47 formation energies by 0.08 (root mean squares; 3 and 6% of that gap).", "lab_check": "No energy or level of this defect in an amorphous film was compared with a measurement, so those and their trends with composition are unchecked. In crystals, the enthalpies of making ZnCl₂, GaCl₃ and InCl₃ from their metals' oxides and Cl₂, with O₂ given off, were compared with measured ones, at 298 K and with r²SCAN's harmonic modes. HSE06's were 0.06 eV off for each Cl (a root mean square; 25% of these small enthalpies), within our bar of 0.2 eV, r²SCAN's 28%, DD-PBE0's 24% and HISS's 9%. HSE06's changes between metals were off by 12% of the measured changes, within our bar of 50%. None has dispersion, which would lower these open crystals, so errors may cancel there. HSE06's gap of amorphous InGaZnO₄ is 21% under measured ones, and DD-PBE0's and HISS's are 8 to 9% over.", "cell": {"atoms": "In24 Ga24 Zn24 O96", "side_Å": 12.75, "film's_density_g/cm³": 5.84}, "site": "cell 6, site 132, an O that was chosen at random, apart from its cell's others", "cell's_gap_eV": {"r²SCAN": 1.39, "HSE06": 2.47, "DD-PBE0": 3.43, "HISS": 3.43, "HSE06, relaxed": 2.52}, "calculated_static_permittivity_in_the_correction": 13.1, "charges": [{"charge": "−1", "starting_structures": "45", "it_is": "a chloride ion", "its_anions": [{"atom": "Cl", "its_metals_(and_how_many_O_each_has)": "Zn at 2.39 Å (4 O), Ga at 2.57 Å (5 O), In at 2.57 Å (5 O)", "Bader_charge_e": -0.69}], "from_the_chosen_site_Å": 5.22, "film's_change": {"furthest_move": "O by 1.76 Å", "move_over_0.5_Å": "3 O and 2 Zn", "bonds_broken": "2 Zn–O", "bonds_made": "2 Zn–O"}, "atoms_within_3.5_Å_xyz": "Cl 0.00 0.00 0.00; Zn 2.12 -1.07 -0.20; Ga -0.83 -2.34 0.66; In -2.37 0.97 0.24; O 1.03 -2.52 0.90; O 2.68 0.89 -0.72; O -2.61 -1.51 0.36; O -1.27 2.74 0.42; O 0.72 1.75 2.48; In 2.12 2.19 0.93; O -0.28 2.14 -2.34; O -0.59 -2.93 -1.17; O -2.70 0.50 -1.73; Ga 0.44 -2.22 -2.54; In 1.63 1.48 -2.64", "its_own_atoms'_wavenumbers_cm⁻¹": [284, 190, 96], "formation_energy_eV": {"r²SCAN": 0.06, "HSE06": 0.24, "DD-PBE0": -0.22, "HISS": -0.29, "HSE06, relaxed": 0.2}, "of_which_the_images'_correction_in_r²SCAN_eV": 0.09, "to_add_for_a_free_energy_eV": {"against": "1 bar of Cl₂", "100 °C": 0.33}}], "notes": ["At charge −1, this is the form into which it settled while its hops were searched, 0.19 eV under the first search's lowest in r²SCAN."], "note_on_the_runs": "A run of rough relaxations has up to four, with the time of all and the steps of the longest.", "run_times": ["rough r²SCAN relaxations of a search, in our DFT code, 15 runs (168 to 169 atoms): 53 to 1,312 s each on 4 vCPUs (AMD EPYC, Intel Xeon).", "relaxations with a learned potential, and not DFT (169 atoms): 13 s on one shared H100.", "r²SCAN relaxation and single point, in our DFT code, 2 runs (169 atoms): 302 to 378 s each on 8 vCPUs (Intel Xeon).", "single points in HSE06, DD-PBE0, HISS, with the search for lower states, in our DFT code, 2 runs (169 atoms): 42 to 61 s each on one H100.", "HSE06 relaxation and single point, in our DFT code, 2 runs (169 atoms): 23 to 24 s each on one H100.", "r²SCAN force constants by finite differences, in our DFT code, 3 runs (168 to 169 atoms): 256 to 412 s each on 8 vCPUs (AMD EPYC, Intel Xeon).", "the molecule Cl₂ in each method, with its modes, in our DFT code (2 atoms): 143 s on 8 vCPUs (AMD EPYC).", "r²SCAN relaxation and single point, in our DFT code (168 atoms): 17 s on one H100.", "single points in HSE06, DD-PBE0, HISS, with the search for lower states, in our DFT code (168 atoms): 39 s on one H200.", "HSE06 relaxation and single point, in our DFT code (168 atoms): 20 s on one H200.", "single points in r²SCAN, HSE06, DD-PBE0, HISS, with the search for lower states, in our DFT code (168 atoms): 146 s on one H100.", "single points in HSE06, with the search for lower states, in our DFT code (168 atoms): 40 s on one H100."]}